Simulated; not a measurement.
{"formula": "Al(OH)2I·2H2O", "space_group": "C2/c", "property": "surface energy and band edges", "of": {"face": "(1 1 0)", "termination": "H, with I at 0.26 Å beneath it as cut"}, "method": {"name": "r²SCAN+rVV10 on a slab, with HSE06 for the band edges that are marked so", "program": "dft", "known_error": "In our tests on ten faces, ionisation energies were on average 0.4 eV off in HSE06 and 0.8 in r²SCAN, and up to 1.1 and 1.7 too low (MgO), and seven faces' affinities 0.3 and 0.4 eV off on average, and up to 0.9 and 1.2; the surface energy is untested."}, "notes": ["The band edges are the crystal's own, and leave out the face's states in the gap.", "Layers, chains or molecules can stay where the learned potential left them, with forces under the limit, so the outer atoms' moves are unsure.", "The cut breaks only hydrogen bonds, 9.8 H···I (2.57 to 2.61 Å) per nm², for the two new faces together.", "The slab is bare and stoichiometric. A learned potential (PET-OMat) chose its cut and starting positions, from which r²SCAN+rVV10 relaxed it, with its middle held. A reconstruction may have been missed.", "The remaining notes are on the crystal's structure and ground state.", "The gap in r²SCAN+rVV10 is typically 20 to 30% too narrow, by our tests.", "With spin–orbit coupling a gap in r²SCAN+rVV10 is usually too narrow, so it needn't be nearer the real one than the gap without."], "structure": {"cell": {"a": 9.546, "b": 13.448, "c": 5.171, "beta": 121.73}, "sites": [["Al", "4e", 0, 0.0489, 0.25], ["O", "8f", 0.122, 0.0396, 0.6691], ["O", "8f", 0.1388, 0.1605, 0.2744], ["H", "8f", 0.0899, 0.2127, 0.1188], ["H", "8f", 0.2239, 0.0721, 0.8126], ["H", "8f", 0.2455, 0.1457, 0.2998], ["I", "4e", 0, 0.6468, 0.25]], "relaxed_in": "r²SCAN+rVV10", "starting_structure": "a measured one from the Crystallography Open Database", "slab": {"atoms": 72, "thickness_A": 20.9, "surface_cell": {"a": 5.17, "b": 8.25, "gamma": 72.3}}}, "values": {"surface_energy_J_per_m2": 0.21, "ionisation_energy_eV": 7.27, "electron_affinity_eV": 2.41, "ionisation_energy_hse06_eV": 7.66, "electron_affinity_hse06_eV": 2.13, "gap_at_face_eV": 4.45, "filled_surface_states_above_valence_top_eV": 0.42, "tensile_surface_stress_averaged_over_directions_N_per_m": 0.6, "outer_atoms_move_out_from_slab_middle_A": {"H": -0.6}}, "ground_state": {"method": "r²SCAN+rVV10", "program": "dft", "energy_above_hull_meV_per_atom": 0, "magnetic_order": "none"}, "notes_on_the_results": {"notes": ["The values leave out spin–orbit coupling, which takes the crystal's gap from 4.86 to 4.62 eV, and can move both band edges."]}, "run_times": {"this_property": ["The learned potential PET-OMat, first guess at the structure, which DFT may not use (24 atoms): 10 s on 4 vCPUs (AMD EPYC).", "The learned potential PET-OMat, screening and relaxations of candidate slabs, 3 runs (at most 128 atoms): from 3.2 min (1 face) to 13 min (13 faces) on 16 vCPUs (AMD EPYC), summing to 20 min.", "r²SCAN+rVV10 relaxation in a fixed cell, 6 runs (8 k-points, cell with vacuum): from 18 s (48 atoms, 6 steps) to 44 s (72 atoms, 11 steps) on 16 vCPUs (AMD EPYC), summing to 3.1 min.", "r²SCAN+rVV10 single point, 9 runs (cell with vacuum): from 9 s (48 atoms, 6 k-points) to 38 s (120 atoms, 8 k-points) on 16 vCPUs (AMD EPYC), summing to 2.4 min.", "r²SCAN+rVV10 single point, 3 runs (24 atoms, 48 k-points): 12 to 14 s each on 4 vCPUs (AMD EPYC), summing to 39 s.", "r²SCAN+rVV10 single point with band energies, 3 runs (cell with vacuum): from 32 s (72 atoms, 12 k-points, bands at 29 k-points) to 56 s (120 atoms, 8 k-points, bands at 18 k-points) on 16 vCPUs (AMD EPYC), summing to 2.1 min.", "r²SCAN+rVV10 single point with band energies, 2 runs (24 atoms, bands at 1 k-point): 7 s (24 k-points) and 7 s (36 k-points) on 4 vCPUs (AMD EPYC).", "HSE06 single point with band energies (24 atoms, 24 k-points, bands at 2 k-points): 13 s on 16 vCPUs (AMD EPYC).", "HSE06 single point, 3 runs (cell with vacuum): from 29 s (48 atoms, 6 k-points) to 49 s (72 atoms, 3 k-points) on 16 vCPUs (AMD EPYC), summing to 2.0 min.", "Together these used 8.0 vCPU-hours.", "These runs were for 3 cuts of its faces together."]}}